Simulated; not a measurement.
{"formula": "PtGe", "space_group": "Pnma", "property": "relaxed structure and ground state", "method": {"name": "r²SCAN+D3", "program": "dft", "in_general": "The crystal is relaxed with density functional theory in a plane-wave PAW code, using r²SCAN+D3, with spin. That is r²SCAN, a meta-GGA functional, with the D3(BJ) correction for dispersion forces. DFT starts from a learned potential's guess (PET-MAD or PET-OMat) where that lies near the starting structure, and from the starting structure too where the guess goes far. A few collinear magnetic orders are tried wherever a moment survives, and the relaxation keeps the starting symmetry unless such an order lowers it. All this is at 0 K, for perfectly ordered crystals, without zero-point energy, spin–orbit coupling or a Hubbard U. D3 adds an attraction between pairs of atoms, whose strength goes by their elements and their numbers of neighbours. It is used with Becke–Johnson damping and without its three-body term. D4 has one, but its pair terms differ too, since they depend on charges and have other fitted numbers. In the binding between layers, chains or molecules, that difference outweighed the triples in about half of 38 crystals that we compared. For some elements the pairs' strength can change abruptly with the number of neighbours, which put steps of up to 75 meV per atom in the energies of their measured crystals as we scaled the cells. Such steps turned up with Cr, Mn, Fe, Co, Ni, Ge, Mo, Tc, Ru, Pd, In, Sn, W, Re, Tl and Pb, though seldom with some of them."}, "notes": ["The dispersion term of r²SCAN+D3 can change abruptly with an atom's number of neighbours. As we scaled measured crystals' cells, this put steps of up to 5 meV per atom in the energies of some with Ge. We didn't check this crystal or its elements' references for such a step. One could make its cell and energy wrong."], "structure": {"cell": {"a": 5.741, "b": 3.694, "c": 6.094}, "sites": [["Pt", "4c", 0.0011, 0.25, 0.1926], ["Ge", "4c", 0.3143, 0.25, 0.913]], "relaxed_in": "r²SCAN+D3", "starting_structure": "a measured one from the Crystallography Open Database", "before_relaxation": {"space_group": "Pnma", "cell": {"a": 5.719, "b": 3.697, "c": 6.084}, "sites": [["Pt", "4c", 0.0005, 0.25, 0.1908], ["Ge", "4c", 0.315, 0.25, 0.91]]}}, "values": {"volume_Å3_per_atom": 16.15, "density_g_per_cm3": 13.76, "formation_energy_eV_per_atom": -0.479, "band_gap_eV": 0.0, "magnetic_order": "none"}, "measured": ["Measured at an unlisted temperature: a = 5.719 Å, b = 3.697 Å and c = 6.084 Å (Graeber et al., Acta Crystallographica B 29, 1991, 1973; COD 2107071). The relaxed volume is 0.5% larger. In the measured cell, the relaxed fractional coordinates put every atom within 0.02 Å of its measured place."], "notes_on_the_results": {"notes": ["Relaxed PtGe: space group Pnma, 8 atoms in the primitive cell, 16.15 Å³ per atom, 13.76 g/cm³", "Neighbours: Pt has 6 Ge at 2.48 to 2.67 Å and 4 Pt (2 at 2.95 and 2 at 2.99 Å). Ge has 6 Pt at 2.48 to 2.67 Å. The shortest Ge–Ge distance is 3.01 Å.", "Formation energy: −0.479 eV per atom, from fcc Pt (space group Fm-3m) and Ge (space group Fd-3m).", "Magnetism: no moments. No lower state came from starting with parallel spins.", "Band gap (r²SCAN+D3): none, so it is a metal. Its electrons could fill whole bands, but these overlap the next by at least 1.63 eV. The density of states at the Fermi level, averaged over about 0.1 eV, is 0.23 per eV per atom."]}, "run_times": {"this_calculation": ["r²SCAN+D3 single point, 5 runs (8 atoms): from 12 s (72 k-points, spin-polarised) to 29 s (672 k-points) on 4 vCPUs (Intel Xeon), summing to 92 s.", "r²SCAN+D3 relaxation (8 atoms, 300 k-points, 5 steps): 8 s on 16 vCPUs (Intel Xeon).", "r²SCAN+D3 single point with band energies (8 atoms, 350 k-points, bands at 305 k-points): 31 s on 16 vCPUs (Intel Xeon).", "s-dftd3, D3 dispersion energies at several volumes (8 atoms): 1 s on 4 vCPUs (AMD EPYC).", "Together these used 17 vCPU-minutes."]}}